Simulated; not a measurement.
{"formula": "PtAu8Zn2", "space_group": "C2/m", "property": "orbital make-up of the electronic states", "method": {"name": "r²SCAN, with Löwdin's projections of the states", "program": "our DFT code", "known_error": "In our tests on 61 crystals, our DFT code and VASP agreed within 0.05 eV on a centre and 1 point on a share nine times in ten, but another choice of orbitals often changes a share by 10 to 60% of itself, and typically moves a centre by 0.1 eV, or by 0.3 for an early metal's d and 0.7 for a metal's p."}, "notes": ["Our DFT code projects the states on free atoms' orbitals, made orthogonal by Löwdin's method, and our own script averages over energy, so counts and shares are approximate.", "A shell's centre is the mean energy of the middle 80% of its filled states, over all its element's atoms, and its marks are the means around their 10% and 90% points. Its count includes its share of the bonds, so a formally empty shell has one too.", "In our tests against measurement (in arXiv:1505.05245 and arXiv:2007.11150), r²SCAN put the d states of Zn and Cd 1.6 to 3.2 eV too high.", "Energies are from the Fermi level, and states are counted down to −12 eV, or −17 for Zn 3d. A shell may have gaps between its marks, so its centre is a mean and needn't be a level. Weight in a distant band can pull a mark far out, and the centre too.", "Densities of states are of both spins, and are converged to about 5%, except beside narrow peaks and in dips. Those at the Fermi level are averaged over about 0.1 eV, so beside a steep edge they take in its tail.", "These states are calculated without spin–orbit coupling, which would split Au 5d and Pt 5d."], "caution": "Some of these results are doubtful; see the notes after them.", "values": {"filled_shells": {"Pt 5d": {"electrons_per_atom": 9.3, "centre_eV": -2.45, "lower_mark_eV": -5.5, "upper_mark_eV": -1.0}, "Au 5d": {"electrons_per_atom": 9.8, "centre_eV": -4.6, "lower_mark_eV": -6.6, "upper_mark_eV": -2.5}, "Zn 3d": {"electrons_per_atom": 10.0, "centre_eV": -7.8, "lower_mark_eV": -8.1, "upper_mark_eV": -6.7}}, "states_at_the_fermi_level_per_eV_per_atom": 0.3, "mean_states_per_eV_per_atom_in_ranges_from_the_fermi_level": {"−1.5 to 0 eV": 0.41, "−0.3 to 0 eV": 0.31, "0 to 0.3 eV": 0.29, "0 to 1.5 eV": 0.27}, "shares_at_the_fermi_level_percent": {"Au 5d": 22, "Pt 5d": 13, "the rest": 64}, "states_at_the_fermi_level_per_eV_per_atom_of_its_element": {"Pt 5d": 0.43, "Au 5d": 0.093, "Zn 3d": 0.005}}, "structure": {"cell": {"a": 14.447, "b": 4.072, "c": 6.522, "beta": 107.37}, "sites": [["Pt", "2a", 0, 0, 0], ["Au", "4i", 0.1, 0, 0.4607], ["Au", "4i", 0.1793, 0, 0.916], ["Au", "4i", 0.3531, 0, 0.7911], ["Au", "4i", 0.4563, 0, 0.2688], ["Zn", "4i", 0.2771, 0, 0.3479]], "relaxed_in": "r²SCAN", "starting_structure": "a calculated one from the Alexandria database"}, "ground_state": {"method": "r²SCAN", "program": "our DFT code", "energy_above_hull_meV_per_atom": 80, "magnetic_order": "none"}, "notes_on_the_results": {"notes": ["Within 1.5 eV of the Fermi level the density of states, per eV and atom and averaged over about 0.1 eV, is highest (0.94) at the lower end of that range. Within 1.5 eV of the Fermi level it is lowest (0.25) at +1.40 eV.", "The rest of the states lies in shells that aren't named, such as most elements' outer s, or in no orbital, as between the atoms. At the Fermi level it is so large that the named shells are a poor description. Most metals' empty p shells aren't projected on, so their neighbours' counts and shares take in part of that weight."]}, "run_times": {"this_property": ["Our DFT code, r²SCAN single point with density of states (11 atoms, 486 k-points, 3,179-point k-mesh for the density of states): 2.4 min on 16 vCPUs (Intel Xeon)."]}}